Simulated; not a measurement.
{"formula": "YMnInTe3", "space_group": "Pnma", "property": "relaxed structure and formation energy", "method": {"name": "r²SCAN+rVV10", "program": "dft"}, "notes": ["A learned potential took the relaxation's first steps, and DFT finished it. No distortion of lower symmetry was looked for, except any that an order of spins or orbitals brings, so the crystal may be unstable against one.", "The values with spin–orbit coupling rest on a further run, with no atom moved and the spins started along c. All the others leave it out.", "The hull is built from a list of measured and predicted phases of these elements, in the same method. Most of those were relaxed by a learned potential and then loosely by DFT, which in a few left the potential's cell as it was.", "In our tests the cohesive energies of 22 transition metals missed by 0.4 eV per atom on average, and a compound carries its elements' errors in proportion.", "A label such as Te1 counts that element's sites, in the structure's order.", "Our list of phases has no other structure of this formula, so none was compared.", "Its gap is called direct or indirect in the zone of the magnetic cell, which is twice as large as the crystal's primitive cell and folds its bands.", "Without a U, the gap in r²SCAN+rVV10 of a compound with moments on an open d shell can be several times too narrow.", "r²SCAN+rVV10 can choose the wrong magnetic order, or give one to a crystal that really has none."], "structure": {"cell": {"a": 11.574, "b": 4.349, "c": 14.983}, "sites": [["Y", "4c", 0.0142, 0.25, 0.2456], ["Mn", "4c", 0.2377, 0.25, 0.7135], ["In", "4c", 0.2719, 0.25, 0.0056], ["Te", "4c", 0.0435, 0.25, 0.6147], ["Te", "4c", 0.2623, 0.25, 0.3252], ["Te", "4c", 0.4257, 0.25, 0.6083]], "relaxed_in": "r²SCAN+rVV10", "before_relaxation": {"source": "a calculated one from the Open Quantum Materials Database", "space_group": "Pnma", "cell": {"a": 11.616, "b": 4.369, "c": 15.212}, "sites": [["Y", "4c", 0.0138, 0.25, 0.2443], ["Mn", "4c", 0.2386, 0.25, 0.7127], ["In", "4c", 0.2748, 0.25, 0.0062], ["Te", "4c", 0.0437, 0.25, 0.6169], ["Te", "4c", 0.2611, 0.25, 0.3244], ["Te", "4c", 0.4245, 0.25, 0.6083]]}}, "values": {"formation_energy_eV_per_atom": -0.934, "energy_above_hull_meV_per_atom": 31, "cohesive_energy_eV_per_atom": 3.93, "band_gap_eV": 1.09, "gap_is_direct": false, "least_direct_gap_eV": 1.18, "density_g_per_cm3": 5.65, "volume_Å3_per_atom": 31.43, "magnetic_order": "antiferromagnetic", "kind_of_order_is_decided_in_this_method": true, "net_moment_μB_per_formula_unit": 0.0, "formation_energy_with_spin_orbit_eV_per_atom": -0.924, "band_gap_with_spin_orbit_eV": 1.03, "dimensions_of_bonding": 3, "is_polar": false, "nearest_neighbours_Å": {"Mn–Te": 2.69, "Y–Te": 3.07, "In–Te": 3.46}, "neighbours": {"Y": "6 Te at 3.07 to 3.11 Å [YTe₆ octahedron, angles 87 to 93°]", "Mn": "4 Te (2 at 2.69 and 2 at 2.74 Å) [MnTe₄ tetrahedron, angles 105 to 111°]", "In": "7 Te at 3.46 to 3.62 Å", "Te1": "1 Mn at 2.69 Å, 2 Y at 3.09 Å and 3 In (2 at 3.46 and 1 at 3.62 Å)", "Te2": "2 Mn at 2.74 Å (105° apart), 2 Y at 3.10 and 3.11 Å and 2 In at 3.49 Å", "Te3": "1 Mn at 2.69 Å, 2 Y at 3.07 Å and 2 In at 3.51 Å"}, "shortest_distances_of_other_pairs_Å": {"Y–Mn": 3.63, "Mn–In": 3.8}, "lowest_mixture_of_other_formulas": [{"formula": "Y2Te3", "space_group": "Fddd", "share_of_atoms": 0.417, "formation_energy_eV_per_atom": -1.685, "structure_is_from": "the Materials Project"}, {"formula": "MnTe", "space_group": "P4/nmm", "share_of_atoms": 0.333, "formation_energy_eV_per_atom": -0.568, "structure_is_from": "our own calculations"}, {"formula": "In4Te3", "space_group": "Pnnm", "share_of_atoms": 0.194, "formation_energy_eV_per_atom": -0.377, "structure_is_from": "the Materials Project"}, {"formula": "In", "share_of_atoms": 0.056}], "energy_above_that_mixture_meV_per_atom": 31}, "notes_on_the_results": {"notes": ["Through its 6 Te, Y shares edges with 2 Y, 4 Mn and 4 In, and corners with 2 Y (Y–Te–Y 137°) and 6 In. Through its 4 Te, Mn shares edges with 4 Y and 3 In, and corners with 2 Mn (Mn–Te–Mn 105°) and 3 In. Through its 7 Te, In shares faces with 2 In, edges with 4 Y, 3 Mn and 2 In, and corners with 6 Y and 3 Mn.", "The formation energy is relative to hcp Y (ferromagnetic in r²SCAN+rVV10, unlike the real metal; the moments lower that metal by about 40 meV per Y atom), antiferromagnetic δ-Mn (lower in r²SCAN+rVV10 than its usual form), fcc In and trigonal Te.", "The MnTe in the mixture lies 12 meV per atom below its usual form, which is in space group P6_3/mmc (COD 1537607)."], "on_the_method": {"known_error": "On compounds with a large volume per atom in our tests, it missed measured formation enthalpies by 0.06 eV per atom and volumes by 1.7% on average. Its competing phases and elements may have used any of our builds. Put on one zero, their energies agreed within 0.13 meV per atom in nine of ten, but about one magnetic run in fifty ended in another state."}}, "run_times": {"relaxation_and_ground_state": ["The learned potential PET-OMat, first guess at the structure, which DFT may not use (24 atoms): 12 s on 4 vCPUs (AMD EPYC).", "r²SCAN+rVV10 single point (24 atoms, 12 k-points, spin-polarised): 39 s on 4 vCPUs (AMD EPYC).", "r²SCAN+rVV10 single point, 15 runs (spin-polarised): from 11 s (24 atoms, 20 k-points, light settings) to 43 s (48 atoms, 12 k-points, light settings) on 16 vCPUs (AMD EPYC), summing to 6.5 min.", "r²SCAN+rVV10 relaxation, 6 runs (spin-polarised): from 35 s (24 atoms, 12 k-points, 6 steps) to 69 s (48 atoms, 36 k-points, 2 steps) on 16 vCPUs (AMD EPYC), summing to 5.5 min.", "r²SCAN+rVV10 single point with band energies, 5 runs (48 atoms, spin-polarised): from 71 s (6 k-points, bands at 14 k-points) to 2.2 min (36 k-points, bands at 29 k-points) on 16 vCPUs (AMD EPYC), summing to 9.4 min.", "r²SCAN+rVV10+SOC single point with band energies (48 atoms, 6 k-points, bands at 14 k-points): 4.2 min on 16 vCPUs (AMD EPYC).", "Together these used 6.9 vCPU-hours."]}}